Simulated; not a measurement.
{"series": "Selective deposition: a molecule's loss from a layer of thiophene on each surface, by H₂ [hydrogen]", "what_changes": "the surface", "about": "These values are gathered from the members' own records, and the series may have further members that aren't given here. A pair of members is compared in the methods that have both. The methods disagree on it if two put it in opposite orders, each by more than any stated margin, and it's otherwise too close to tell if one is within that margin. Signs are counted likewise. A percentage is null where the mean size is within the margin. Agreement between methods doesn't show that they're right.", "quantities": [{"quantity": "the energy of the fastest reaction's top, from the reactants, in eV", "methods_and_checks": ["Each member is the first loss from one small, full layer, of a molecule from its better-held half (or of the nearest pairs, for a disulfide). A molecule's going back as it came is left out of the losses by heat. Which sorts were searched depends on what lies near those molecules, such as a proton of the face's, so a difference between members may be their packings' doing. A lower path, or another reaction altogether, may exist. Plane-wave PAW DFT on slabs in the DFT code. Learned potentials proposed the structures, r²SCAN+rVV10 converged them, and any other method is a single point on those. Energies have no zero-point terms. The fastest of the searched reactions is taken for each member, by transition-state theory at 250 °C and 10 Pa, so its sort can change along the series. No rate can exceed the gas's collisions with a site. A star marks what is bound to the surface, and an amorphous face is one small patch, whose sites may not be typical. A product can fall back until its by-product leaves, or until a further step uses it up, which is assumed to take a second. An H atom that splits off an arriving molecule on a metal is assumed not to return. This method's transition states missed our check against measurements: r²SCAN+rVV10 put 18 of 19, mostly of small molecules on silicon and metals, lower against the gas than experiments do, and was off by 0.38 eV on average (76% of their mean size, or 3.7 decades in a rate at 250 °C), and rev-vdW-DF2 by 0.30 eV (59%). A second check judged r²SCAN+rVV10's mean errors by pass marks that we fixed beforehand. Its measurements are mostly of small molecules, and its desorptions mostly of weakly bound ones, near 200 K. The 55 free-energy barriers to desorption from metals were 22% off, mostly too high, which passes, but is no better than guessing one value for all (rev-vdW-DF2 was 30% off, mostly too low, and misses). Without Au and Ag r²SCAN+rVV10's error is 32%, which would miss. The 31 on bare oxides and graphite were 18% off, which passes (rev-vdW-DF2 was 29% off, and misses). The 20 prefactors of desorption were 1.5 decades off, mostly too high, which only just passes, but is no better than guessing one value for all. The 16 free-energy barriers to a first reaction on metals were 26% off, mostly too low, which misses (rev-vdW-DF2 was 26% off, mostly too low, and misses). The 14 free-energy barriers to a layer's decomposition on metals were 51% off, mostly too high, which misses, and is no better than guessing one value for all (rev-vdW-DF2 was 50% off, and misses). The worst was four times too high, in a perfect layer that left its fragments no free site, and 3 more layers gave no value. The 10 chances that a precursor reacts at a collision were 4.2 decades off, too high in 8, which misses, and is no better than guessing one value for all (rev-vdW-DF2 was 4.0 decades off, too high in 8, and misses). About half of those references are our estimates from the dose that saturates a face, whereas the calculation is for its best site. The 12 chances that H₂ or CH₄ reacts at a collision with a metal were 1.6 decades off, too high in 12, which passes (rev-vdW-DF2 was 1.0 decades off, too high in 10, and passes). The 43 full layers' densities were 27% off, which misses. On metals the outcome was right for 42 of 43 molecules that react on heating, and 18 of 27 that leave whole, which misses. Another 5 of its slowest cases hadn't ended. No rate was checked for a precursor of Mo, Ru or Hf, on a native oxide, or for any precursor on a layer. These are calculated steps on ideal slabs, and no forecast of whether or where a film grows, even where the methods agree. A rule that we built on such steps called 22 of 50 published cases of selective deposition rightly (44%), where always saying “no selectivity” gets 25."], "members": [{"member": "bare Cu(111)", "note": "C₄H₃S* + H₂ → thiophene + H*. Its cell is the wider one. The layer is crowded, in that its weakest molecule gains 0.3 eV less than a lone one in r²SCAN+rVV10. Any one molecule's loss can relieve that, so a fast loss may only thin the layer.", "r²SCAN+rVV10": 0.98, "rev-vdW-DF2": 1.08, "optB88-vdW": 1.18}, {"member": "bare TiN(100)", "note": "C₄H₃S* + H₂ → thiophene + H*. In r²SCAN+rVV10 its products lie 0.34 eV above that top, which can matter more to its rate. Its cell is the wider one.", "r²SCAN+rVV10": 0.41, "rev-vdW-DF2": 0.43, "optB88-vdW": 0.5}], "agreement": {"margin": 0.03, "all methods": {"on_each_member's_sign": {"agree": 2, "disagree": 0}, "on_each_pair's_order": {"agree": 1, "disagree": 0}}, "rev-vdW-DF2 against r²SCAN+rVV10": {"on_each_member's_sign": {"agree": 2, "disagree": 0}, "on_each_pair's_order": {"agree": 1, "disagree": 0}, "mean_difference": 0.06, "mean_absolute_difference_as_percent_of_the_mean_size": 8.6, "mean_absolute_difference_in_changes_between_members_as_percent_of_their_mean_size": 14.0}, "optB88-vdW against r²SCAN+rVV10": {"on_each_member's_sign": {"agree": 2, "disagree": 0}, "on_each_pair's_order": {"agree": 1, "disagree": 0}, "mean_difference": 0.145, "mean_absolute_difference_as_percent_of_the_mean_size": 20.9, "mean_absolute_difference_in_changes_between_members_as_percent_of_their_mean_size": 19.3}}}, {"quantity": "the fastest reaction's barrier from the bound molecule, in eV", "methods_and_checks": ["Each member is the first loss from one small, full layer, of a molecule from its better-held half (or of the nearest pairs, for a disulfide). A molecule's going back as it came is left out of the losses by heat. Which sorts were searched depends on what lies near those molecules, such as a proton of the face's, so a difference between members may be their packings' doing. A lower path, or another reaction altogether, may exist. Plane-wave PAW DFT on slabs in the DFT code. Learned potentials proposed the structures, r²SCAN+rVV10 converged them, and any other method is a single point on those. Energies have no zero-point terms. The fastest of the searched reactions is taken for each member, by transition-state theory at 250 °C and 10 Pa, so its sort can change along the series. No rate can exceed the gas's collisions with a site. A star marks what is bound to the surface, and an amorphous face is one small patch, whose sites may not be typical. A product can fall back until its by-product leaves, or until a further step uses it up, which is assumed to take a second. An H atom that splits off an arriving molecule on a metal is assumed not to return. This method's transition states missed our check against measurements: r²SCAN+rVV10 put 18 of 19, mostly of small molecules on silicon and metals, lower against the gas than experiments do, and was off by 0.38 eV on average (76% of their mean size, or 3.7 decades in a rate at 250 °C), and rev-vdW-DF2 by 0.30 eV (59%). A second check judged r²SCAN+rVV10's mean errors by pass marks that we fixed beforehand. Its measurements are mostly of small molecules, and its desorptions mostly of weakly bound ones, near 200 K. The 55 free-energy barriers to desorption from metals were 22% off, mostly too high, which passes, but is no better than guessing one value for all (rev-vdW-DF2 was 30% off, mostly too low, and misses). Without Au and Ag r²SCAN+rVV10's error is 32%, which would miss. The 31 on bare oxides and graphite were 18% off, which passes (rev-vdW-DF2 was 29% off, and misses). The 20 prefactors of desorption were 1.5 decades off, mostly too high, which only just passes, but is no better than guessing one value for all. The 16 free-energy barriers to a first reaction on metals were 26% off, mostly too low, which misses (rev-vdW-DF2 was 26% off, mostly too low, and misses). The 14 free-energy barriers to a layer's decomposition on metals were 51% off, mostly too high, which misses, and is no better than guessing one value for all (rev-vdW-DF2 was 50% off, and misses). The worst was four times too high, in a perfect layer that left its fragments no free site, and 3 more layers gave no value. The 10 chances that a precursor reacts at a collision were 4.2 decades off, too high in 8, which misses, and is no better than guessing one value for all (rev-vdW-DF2 was 4.0 decades off, too high in 8, and misses). About half of those references are our estimates from the dose that saturates a face, whereas the calculation is for its best site. The 12 chances that H₂ or CH₄ reacts at a collision with a metal were 1.6 decades off, too high in 12, which passes (rev-vdW-DF2 was 1.0 decades off, too high in 10, and passes). The 43 full layers' densities were 27% off, which misses. On metals the outcome was right for 42 of 43 molecules that react on heating, and 18 of 27 that leave whole, which misses. Another 5 of its slowest cases hadn't ended. No rate was checked for a precursor of Mo, Ru or Hf, on a native oxide, or for any precursor on a layer. These are calculated steps on ideal slabs, and no forecast of whether or where a film grows, even where the methods agree. A rule that we built on such steps called 22 of 50 published cases of selective deposition rightly (44%), where always saying “no selectivity” gets 25."], "members": [{"member": "bare Cu(111)", "note": "C₄H₃S* + H₂ → thiophene + H*. Its cell is the wider one. The layer is crowded, in that its weakest molecule gains 0.3 eV less than a lone one in r²SCAN+rVV10. Any one molecule's loss can relieve that, so a fast loss may only thin the layer.", "r²SCAN+rVV10": 1.03, "rev-vdW-DF2": 1.13, "optB88-vdW": 1.25}, {"member": "bare TiN(100)", "note": "C₄H₃S* + H₂ → thiophene + H*. In r²SCAN+rVV10 its products lie 0.34 eV above that top, which can matter more to its rate. Its cell is the wider one.", "r²SCAN+rVV10": 0.64, "rev-vdW-DF2": 0.63, "optB88-vdW": 0.7}], "agreement": {"margin": 0.03, "all methods": {"on_each_member's_sign": {"agree": 2, "disagree": 0}, "on_each_pair's_order": {"agree": 1, "disagree": 0}}, "rev-vdW-DF2 against r²SCAN+rVV10": {"on_each_member's_sign": {"agree": 2, "disagree": 0}, "on_each_pair's_order": {"agree": 1, "disagree": 0}, "mean_difference": 0.045, "mean_absolute_difference_as_percent_of_the_mean_size": 6.6, "mean_absolute_difference_in_changes_between_members_as_percent_of_their_mean_size": 28.2}, "optB88-vdW against r²SCAN+rVV10": {"on_each_member's_sign": {"agree": 2, "disagree": 0}, "on_each_pair's_order": {"agree": 1, "disagree": 0}, "mean_difference": 0.14, "mean_absolute_difference_as_percent_of_the_mean_size": 16.8, "mean_absolute_difference_in_changes_between_members_as_percent_of_their_mean_size": 41.0}}}, {"quantity": "the fastest reaction's effective free-energy barrier G at 250 °C and 10 Pa, in eV, such that its rate for a site is (kT/h) exp(−G/kT)", "methods_and_checks": ["Each member is the first loss from one small, full layer, of a molecule from its better-held half (or of the nearest pairs, for a disulfide). A molecule's going back as it came is left out of the losses by heat. Which sorts were searched depends on what lies near those molecules, such as a proton of the face's, so a difference between members may be their packings' doing. A lower path, or another reaction altogether, may exist. Plane-wave PAW DFT on slabs in the DFT code. Learned potentials proposed the structures, r²SCAN+rVV10 converged them, and any other method is a single point on those. Energies have no zero-point terms. The fastest of the searched reactions is taken for each member, by transition-state theory at 250 °C and 10 Pa, so its sort can change along the series. No rate can exceed the gas's collisions with a site. A star marks what is bound to the surface, and an amorphous face is one small patch, whose sites may not be typical. A product can fall back until its by-product leaves, or until a further step uses it up, which is assumed to take a second. An H atom that splits off an arriving molecule on a metal is assumed not to return. This method's transition states missed our check against measurements: r²SCAN+rVV10 put 18 of 19, mostly of small molecules on silicon and metals, lower against the gas than experiments do, and was off by 0.38 eV on average (76% of their mean size, or 3.7 decades in a rate at 250 °C), and rev-vdW-DF2 by 0.30 eV (59%). A second check judged r²SCAN+rVV10's mean errors by pass marks that we fixed beforehand. Its measurements are mostly of small molecules, and its desorptions mostly of weakly bound ones, near 200 K. The 55 free-energy barriers to desorption from metals were 22% off, mostly too high, which passes, but is no better than guessing one value for all (rev-vdW-DF2 was 30% off, mostly too low, and misses). Without Au and Ag r²SCAN+rVV10's error is 32%, which would miss. The 31 on bare oxides and graphite were 18% off, which passes (rev-vdW-DF2 was 29% off, and misses). The 20 prefactors of desorption were 1.5 decades off, mostly too high, which only just passes, but is no better than guessing one value for all. The 16 free-energy barriers to a first reaction on metals were 26% off, mostly too low, which misses (rev-vdW-DF2 was 26% off, mostly too low, and misses). The 14 free-energy barriers to a layer's decomposition on metals were 51% off, mostly too high, which misses, and is no better than guessing one value for all (rev-vdW-DF2 was 50% off, and misses). The worst was four times too high, in a perfect layer that left its fragments no free site, and 3 more layers gave no value. The 10 chances that a precursor reacts at a collision were 4.2 decades off, too high in 8, which misses, and is no better than guessing one value for all (rev-vdW-DF2 was 4.0 decades off, too high in 8, and misses). About half of those references are our estimates from the dose that saturates a face, whereas the calculation is for its best site. The 12 chances that H₂ or CH₄ reacts at a collision with a metal were 1.6 decades off, too high in 12, which passes (rev-vdW-DF2 was 1.0 decades off, too high in 10, and passes). The 43 full layers' densities were 27% off, which misses. On metals the outcome was right for 42 of 43 molecules that react on heating, and 18 of 27 that leave whole, which misses. Another 5 of its slowest cases hadn't ended. No rate was checked for a precursor of Mo, Ru or Hf, on a native oxide, or for any precursor on a layer. These are calculated steps on ideal slabs, and no forecast of whether or where a film grows, even where the methods agree. A rule that we built on such steps called 22 of 50 published cases of selective deposition rightly (44%), where always saying “no selectivity” gets 25."], "members": [{"member": "bare Cu(111)", "note": "C₄H₃S* + H₂ → thiophene + H*. In r²SCAN+rVV10 that rate is 10^-6.6 s⁻¹. Its cell is the wider one. The layer is crowded, in that its weakest molecule gains 0.3 eV less than a lone one in r²SCAN+rVV10. Any one molecule's loss can relieve that, so a fast loss may only thin the layer.", "r²SCAN+rVV10": 2.04, "rev-vdW-DF2": 2.14, "optB88-vdW": 2.24}, {"member": "bare TiN(100)", "note": "C₄H₃S* + H₂ → thiophene + H*. In r²SCAN+rVV10 its products lie 0.34 eV above that top, which can matter more to its rate. In r²SCAN+rVV10 that rate is 10^-2.0 s⁻¹. Its cell is the wider one.", "r²SCAN+rVV10": 1.56, "rev-vdW-DF2": 1.58, "optB88-vdW": 1.64}], "agreement": {"margin": 0.05, "all methods": {"on_each_member's_sign": {"agree": 2, "disagree": 0}, "on_each_pair's_order": {"agree": 1, "disagree": 0}}, "rev-vdW-DF2 against r²SCAN+rVV10": {"on_each_member's_sign": {"agree": 2, "disagree": 0}, "on_each_pair's_order": {"agree": 1, "disagree": 0}, "mean_difference": 0.06, "mean_absolute_difference_as_percent_of_the_mean_size": 3.3, "mean_absolute_difference_in_changes_between_members_as_percent_of_their_mean_size": 16.7}, "optB88-vdW against r²SCAN+rVV10": {"on_each_member's_sign": {"agree": 2, "disagree": 0}, "on_each_pair's_order": {"agree": 1, "disagree": 0}, "mean_difference": 0.14, "mean_absolute_difference_as_percent_of_the_mean_size": 7.8, "mean_absolute_difference_in_changes_between_members_as_percent_of_their_mean_size": 25.0}}}]}